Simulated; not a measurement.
{"formula": "YCuAg2", "space_group": "Cmcm", "property": "orbital make-up of the electronic states", "method": {"name": "r²SCAN, with Löwdin's projections of the states", "program": "our DFT code", "known_error": "In our tests on 61 crystals, our DFT code and VASP agreed within 0.05 eV on a centre and 1 point on a share nine times in ten, but another choice of orbitals often changes a share by 10 to 60% of itself, and typically moves a centre by 0.1 eV, or by 0.3 for an early metal's d and 0.7 for a metal's p."}, "notes": ["Our DFT code projects the states on free atoms' orbitals, made orthogonal by Löwdin's method, and our own script averages over energy, so counts and shares are approximate.", "A shell's centre is the mean energy of the middle 80% of its filled states, over all its element's atoms, and its marks are the means around their 10% and 90% points. Its count includes its share of the bonds, so a formally empty shell has one too.", "Energies are from the Fermi level, and states are counted down to −12 eV, or −17 for Y 4d. A shell may have gaps between its marks, so its centre is a mean and needn't be a level. Weight in a distant band can pull a mark far out, and the centre too.", "Densities of states are of both spins, and are converged to about 5%, except beside narrow peaks and in dips. Those at the Fermi level are averaged over about 0.1 eV, so beside a steep edge they take in its tail.", "The d shell of Y is wide enough to take in part of the neighbours' states, so its weight in the filled states and at the Fermi level can be too high."], "caution": "Some of these results are doubtful; see the notes after them.", "structure": {"cell": {"a": 4.07, "b": 9.775, "c": 7.593}, "sites": [["Y", "4c", 0, 0.062, 0.25], ["Cu", "4c", 0, 0.771, 0.25], ["Ag", "8f", 0, 0.3585, 0.0564]], "relaxed_in": "r²SCAN", "starting_structure": "a calculated one from the Alexandria database"}, "values": {"filled_shells": {"Y 4d": {"electrons_per_atom": 2.2, "centre_eV": -2.3, "lower_mark_eV": -5.7, "upper_mark_eV": -0.2}, "Cu 3d": {"electrons_per_atom": 9.8, "centre_eV": -2.98, "lower_mark_eV": -4.3, "upper_mark_eV": -2.4}, "Ag 4d": {"electrons_per_atom": 9.8, "centre_eV": -5.15, "lower_mark_eV": -5.9, "upper_mark_eV": -3.8}}, "states_at_the_fermi_level_per_eV_per_atom": 0.48, "mean_states_per_eV_per_atom_in_ranges_from_the_fermi_level": {"−1.5 to 0 eV": 0.39, "−0.3 to 0 eV": 0.51, "0 to 0.3 eV": 0.42, "0 to 1.5 eV": 0.54}, "shares_at_the_fermi_level_percent": {"Y 4d": 49, "Ag 4d": 4, "Cu 3d": 4, "the rest": 42}, "states_at_the_fermi_level_per_eV_per_atom_of_its_element": {"Y 4d": 0.94, "Cu 3d": 0.079, "Ag 4d": 0.04}}, "ground_state": {"method": "r²SCAN", "program": "our DFT code", "energy_above_hull_meV_per_atom": 31, "magnetic_order": "none"}, "notes_on_the_results": {"notes": ["Within 1.5 eV of the Fermi level the density of states, per eV and atom and averaged over about 0.1 eV, is highest (0.69) at +1.20 eV. Within 1.5 eV of the Fermi level it is lowest (0.29) at −1.45 eV.", "The rest of the states lies in shells that aren't named, such as most elements' outer s, or in no orbital, as between the atoms. At the Fermi level it is so large that the named shells are a poor description. Most metals' empty p shells aren't projected on, so their neighbours' counts and shares take in part of that weight."]}, "run_times": {"this_property": ["Our DFT code, r²SCAN single point with density of states (8 atoms, 500 k-points, 2,916-point k-mesh for the density of states): 27 s on 16 vCPUs (AMD EPYC)."]}}